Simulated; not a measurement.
{"formula": "BaAgCu2F8", "space_group": "I-4", "property": "magnetic moments under pressure", "method": {"name": "r²SCAN, from cells of slightly less and more volume with the shape and atoms relaxed, at 0 K", "program": "dft", "known_error": "In our tests of r²SCAN on three strongly magnetic metals, the net moment's fall with pressure was within 12% of the measured one in two of them, but three times too small in YFe₂, and in 29 crystals whose d ln m/d ln V was 1 or more, another meta-GGA found no magnetic order in half, and typically differed by a factor of two in the rest."}, "notes": ["The remaining notes are on the crystal's structure and ground state.", "Without a U, r²SCAN can turn an insulating oxide or halide with moments into a metal.", "r²SCAN can give a metal moments that are too large, or that the real one lacks, and can choose the wrong order."], "caution": "The crystal's structure or ground state is in some doubt; see the notes after the results.", "values": {"log_moment_slope_with_log_volume": 0.22, "hydrostatic_bulk_modulus_GPa": 53.1}, "structure": {"cell": {"a": 5.747, "c": 9.749}, "sites": [["Ag", "2a", 0, 0, 0], ["Ba", "2c", 0, 0.5, 0.25], ["Cu", "2b", 0, 0, 0.5], ["Cu", "2d", 0, 0.5, 0.75], ["F", "8g", 0.0613, 0.1957, 0.7601], ["F", "8g", 0.1495, 0.7097, 0.4857]], "relaxed_in": "r²SCAN", "starting_structure": "a calculated one from the Alexandria database"}, "ground_state": {"method": "r²SCAN", "program": "dft", "energy_above_hull_meV_per_atom": 95, "magnetic_order": "ferromagnetic", "kind_of_order_is_decided_in_this_method": false}, "notes_on_the_results": {"notes": ["With 2% less and more volume (steps of 0.02 in ln V), and the shape and atoms relaxed, in the same magnetic order, the pressure changes by +1.14 and −0.98 GPa, which is a bulk modulus of 53.1 GPa. Each 1% of volume changes a by 0.12% and c by 0.76%.", "The integral of the spin density's size, which is 0.12 μB per atom, changes by −0.43% when squeezed and by +0.45% when stretched, so d ln m/d ln V is 0.22. The net moment doesn't change.", "The remaining notes are on the crystal's structure and ground state.", "The magnetic order is undecided, since the lowest states are too close to rank with confidence.", "The Cu ions lie on a symmetry axis and, by a rough count from the net moment, may have their d level partly filled, and no run started from a Jahn–Teller distortion that alternates from ion to ion. So r²SCAN could have missed a gap that needs such a distortion, or an order of the orbitals or charges."]}, "run_times": {"this_property": ["r²SCAN relaxation in a fixed cell, 5 runs (12 atoms, 576 k-points, spin-polarised): from 30 s (1 step) to 65 s (5 steps) on 16 vCPUs (AMD EPYC), summing to 3.9 min."]}}